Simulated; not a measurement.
{"formula": "LaCuF6", "space_group": "R-3m", "property": "magnetic ordering temperature, exchange couplings and magnons", "method": {"name": "r²SCAN fit to collinear orders' energies, with a classical Monte Carlo", "program": "The DFT code and UppASD 6.0.2", "known_error": "Our tests had too few crystals with such spins to give its error."}, "notes": ["The couplings are from the energies of collinear orders, with the relaxed crystal held. 18 runs were made, in cells of up to 32 atoms. The k-meshes have 24 to 48 points.", "The Curie–Weiss temperature is much rougher than an ordering temperature, and can have the wrong sign where couplings compete.", "With the same couplings, quantum spins S would have mean-field and Curie–Weiss temperatures (S + 1)/S times as large as these classical ones.", "The remaining notes are on the crystal's structure and ground state.", "r²SCAN can choose the wrong magnetic order, or give one to a crystal that really has none."], "caution": "Some of these results are doubtful; see the notes after them.", "structure": {"cell": {"a": 7.012, "c": 6.741}, "sites": [["La", "3a", 0, 0, 0], ["Cu", "3b", 0, 0, 0.5], ["F", "18h", 0.1198, 0.8802, 0.6751]], "relaxed_in": "r²SCAN", "starting_structure": "a calculated one from the Alexandria database"}, "values": {"neel_temperature_K": null}, "ground_state": {"method": "r²SCAN", "program": "dft", "energy_above_hull_meV_per_atom": 33, "magnetic_order": "antiferromagnetic"}, "notes_on_the_results": {"notes": ["This fit gave KCuF₃ five times its measured temperature, so with spins on Cu none of the figures below is given as a value.", "They are fitted to E = −Σ J e·e over pairs of unit vectors, so a positive J favours parallel spins. There are 6 couplings, out to 9.3 Å, which take in those of longer bonds. Of the couplings, 2 are too small to tell from none, and taken as none. The fit misses the energies by 0.03 meV per spin, where those energies span 23 meV per spin. The spins are Cu 2.0 μB, by the orders' net moments.", "The chief couplings in meV, each with the first atom's number of such neighbours and how their spins lie: Cu–Cu +0.07 (6 at 4.63 Å, half opposed), −3.81 (6 at 6.05 Å, opposed), −0.03 (6 at 7.01 Å, parallel), −0.06 (6 at 8.40 Å, half opposed).", "All of one atom's couplings add up to: Cu +22.7 meV. In such a sum each counts as positive where it favours this order. In the model, parallel spins lie 23 meV per spin above this order, with the structure held.", "In the model this order is stable against every small turn, so no spiral, canting or other order lies lower.", "In a classical Monte Carlo (UppASD) it orders at 64 K, against 88 K in mean field. The Curie–Weiss temperature is −89 K for these classical spins.", "Magnons, by UppASD's linear spin-wave theory without anisotropy: their band is 23 meV wide, and long waves travel at 15 km/s in the fastest direction and 9.8 in the slowest.", "The remaining notes are on the crystal's structure and ground state.", "The crystal's relaxation began in space group C2/m with 8 atoms in the primitive cell, and ended within 0.03 Å of the higher symmetry of space group R-3m.", "Without a U, the gap in r²SCAN of a compound with moments on an open d shell can be several times too narrow."]}, "run_times": {"this_property": ["r²SCAN single point, 12 runs (32 atoms, spin-polarised): from 8 s (24 k-points) to 19 s (36 k-points) on 16 vCPUs, summing to 2.4 min.", "r²SCAN single point, 6 runs (16 atoms, 48 k-points, spin-polarised): 15 to 22 s each on 4 vCPUs, summing to 1.8 min.", "UppASD, classical Heisenberg Monte Carlo temperature scan with the model's ground state and spin waves (4 spins and 48 couplings per cell, supercells of some thousands of spins): 24 s on 16 vCPUs (AMD EPYC).", "Together these used 52 vCPU-minutes."]}}